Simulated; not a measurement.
{"formula": "Mg4Se3S", "space_group": "Pm-3m", "property": "lattice thermal conductivity", "of": {"temperature_K": 600}, "method": {"name": "the phonons' Boltzmann equation with three-phonon, four-phonon and isotope scattering, and wave-like tunnelling between branches, on forces from r²SCAN", "program": "The DFT code, phono3py 4.13 and FourPhonon 1.3, with our own scripts for the force constants", "known_error": "In our tests near 300 K, some in PBEsol, crystals that were too anharmonic for this method or had imaginary modes came out at 0.3 to 4 times the measured value."}, "notes": ["Se and S are ordered here on sites with like surroundings, over which a real sample may mix them at random. The conductivity is the ordered model's. Scattering by disorder is left out, so the disordered alloy's may be several times lower, above all where it mixes unlike masses.", "An element's sites are numbered in the order in which the structure lists them.", "Wavevectors q are in the reciprocal axes of the conventional cell.", "The remaining notes are on the crystal's structure and ground state.", "The gap in r²SCAN is typically 20 to 30% too narrow, by our tests."], "caution": "Some of these results are doubtful; see the notes after them.", "structure": {"cell": {"a": 5.41}, "sites": [["Mg", "1a", 0, 0, 0], ["Mg", "3c", 0, 0.5, 0.5], ["Se", "3d", 0.5, 0, 0], ["S", "1b", 0.5, 0.5, 0.5]], "relaxed_in": "r²SCAN", "starting_structure": "a calculated one from the Alexandria database"}, "values": {"conductivity_W_per_m_K": null}, "ground_state": {"method": "r²SCAN", "program": "dft", "energy_above_hull_meV_per_atom": 24, "magnetic_order": "none"}, "notes_on_the_results": {"notes": ["The conductivity isn't settled, since at 600 K the calculated widths of its phonons are on average 18.3% of their frequencies, counting none as over 100%, and we trust this perturbation theory only up to 8%. Without four-phonon scattering, whose calculated rates are unsure once they are so high, the mean width would be 6.8%. The fitted force constants give no imaginary phonon.", "The solution itself came to 3.55 W/(m K), as a mean over directions. That and the figures below may be far off, and count as no values. In our tests, crystals that were too anharmonic mostly came out at 0.4 to 0.9 times their measured conductivities, but CuI at 4 times. The force constants were fitted to the forces in 62 randomly displaced supercells, with Born charges found by perturbation theory with r²SCAN.", "The heat capacity is 2.06 MJ/(m³ K). In displacements as large as classical thermal motion's, the cubic forces are 26% of the harmonic ones. The strongest bonds set that figure, which says little of a loosely held atom. Over all the modes, most of which carry little heat, the phonons' widths are on average 18.3% of their frequencies, and would be 6.8% without four-phonon scattering. Four-phonon collisions make 29% of the scattering of those that carry the heat.", "Half of the heat is carried by phonons below 43 cm⁻¹, and nine tenths below 117, in a spectrum that reaches 345. Half is carried by free paths of over 200 nm, in modes that hold 0.17% of the heat capacity. Half is carried by phonons that are faster than 3.3 km/s, and half by those that live longer than 50 ps. These medians follow whichever modes still carry the heat, so more scattering can raise them.", "By frequency, in steps of 20 cm⁻¹ from zero, the shares of the heat are 22, 22, 32, 8, 5, 2, 2, 2, 1 and 0%, with 5% above 200. By branch, counted from the lowest at each wavevector, the first 6 carry 26, 52, 11, 1, 0 and 0%, and the other 18 together 10%.", "These are the 8 modes with the largest shares of the heat on this mesh of 1,331 wavevectors, each with its number of equivalent wavevectors, its frequency, speed and lifetime, and their joint share: branch 2 at q = (2/11, 1/11, 0), ×24, 43 cm⁻¹, 3.2 km/s, 69 ps, 13.2%; branch 2 at q = (1/11, 1/11, 0), ×12, 28 cm⁻¹, 3.5 km/s, 92 ps, 13.1%; branch 1 at q = (1/11, 0, 0), ×6, 20 cm⁻¹, 3.5 km/s, 140 ps, 11.0%; branch 2 at q = (1/11, 0, 0), ×6, 20 cm⁻¹, 3.5 km/s, 140 ps, 11.0%; branch 2 at q = (2/11, 2/11, 0), ×12, 55 cm⁻¹, 3.2 km/s, 41 ps, 3.5%; branch 3 at q = (1/11, 1/11, 0), ×12, 46 cm⁻¹, 5.6 km/s, 9.3 ps, 3.4%; branch 3 at q = (1/11, 1/11, 1/11), ×8, 57 cm⁻¹, 5.6 km/s, 14 ps, 3.1%; branch 2 at q = (2/11, 0, 0), ×6, 38 cm⁻¹, 3.1 km/s, 64 ps, 3.0%. The modes nearest Γ also stand for the longer waves that the mesh misses, so their shares, and those of the lowest frequencies, depend on the mesh. The four-phonon rates are sampled at random, so the lifetime and share of a mode that is scattered mostly that way can be far off.", "It would be 49% higher without four-phonon scattering, the same with one isotope of each element, and 3% higher by relaxation times. Tunnelling between modes gives 10% of it, or 0.35 W/(m K), which is left out of the shares of the heat above. Our own correction for the longest sound waves, which phono3py's mesh samples poorly, gives 16% of the conductivity. In grains of 100 nm, whose walls scatter every phonon, it is 1.85 W/(m K), or 52% as much. Of the heat in those grains, tunnelling aside, half is carried below 59 cm⁻¹ and nine tenths below 195, and the lowest three branches carry 76%. Tunnelling isn't calculated again for the mean values without four-phonon scattering, with one isotope of each element and in grains, but is held at 0.35 W/(m K).", "By the fitted force constants, the lowest optical mode at Γ is 93 cm⁻¹, with 74% of its kinetic energy on Se and 26% on Mg (26% on Mg2); and the lowest mode of the waves that double the cell, at X, is 78 cm⁻¹, moving the atoms mostly across the wavevector, with 76% of its kinetic energy on Se and 24% on Mg (13% on Mg1 and 11% on Mg2).", "At 600 K its phonons are strongly damped. Heat then also shifts their frequencies, which is left out, and can change the value by a third or more.", "A separate calculation of its harmonic spectrum, by frozen waves, found no imaginary mode at its own wavevectors.", "The remaining notes are on the crystal's structure and ground state.", "Another structure of this formula, one from Alexandria in space group Pmn2_1, lies 16 meV per atom below the crystal."]}, "run_times": {"this_property": ["Drawing of randomly displaced supercells: 1 s on 4 vCPUs (Intel Xeon).", "r²SCAN single point, 36 runs: from 9 s (40 atoms, 9 k-points) to 24 s (40 atoms, 12 k-points) on 16 vCPUs (AMD EPYC), summing to 8.0 min.", "r²SCAN single point, 30 runs: from 15 s (24 atoms, 18 k-points) to 35 s (32 atoms, 12 k-points) on 4 vCPUs (AMD EPYC), summing to 12 min.", "r²SCAN DFPT permittivity and Born charges with their ground state (8 atoms, 5×5×5 k-mesh, further k-points of its own for the field's response): 18 s on 4 vCPUs (AMD EPYC).", "phono3py and FourPhonon, phonon Boltzmann transport with three-phonon scattering and randomly sampled four-phonon processes, after a fit of force constants to given forces (8 atoms, 1,331 three-phonon q-points): 65 s on 16 vCPUs (Intel Xeon).", "Together these used 3.3 vCPU-hours."]}}